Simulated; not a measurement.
{"formula": "In2Ge2O7", "space_group": "Fd-3m", "property": "point defect", "of": {"defect": "Eu on In's site"}, "method": {"name": "r²SCAN supercell at one k-point, searched from several starting structures in PBEsol, corrected for its size, and set against HSE06's band edges", "program": "VASP 6.6.1, with our DFT code for the band edges and the permittivity, and pydefect 0.10.1 for the correction", "known_error": "Levels of a 4f shell weren't checked against measurement, but in r²SCAN Eu's lay 1.1 and 2.9 eV nearer the valence band, in two crystals, than an empirical model of spectra puts them; formation energies were 0.5 eV off for Schottky and Frenkel pairs, nearly all in halides, and a like calculation of neutral oxygen vacancies was 0.8 eV off."}, "notes": ["Where Eu has a partly filled d or f shell, its levels are less sure, since r²SCAN misplaces such a shell. Spin–orbit coupling is left out, though it is strong in the f shell of Eu.", "Each charge's spin was set by Hund's rule. An electron that might trap itself beside it wasn't sought. Only the nearest neighbours are listed, so longer bonds may be left out.", "The remaining notes are on the crystal's structure and ground state.", "The gap of an oxide of Zn, Cd, In or tetravalent Sn in r²SCAN is often half the real one."], "caution": "Some of these results are doubtful; see the notes after them.", "values": {"stable_charges": null, "transition_levels": null, "formation_energy_with_fermi_level_at_valence_band_top_eV": null, "formation_energy_with_fermi_level_in_mid_gap_eV": null}, "structure": {"origin_choice": 2, "cell": {"a": 9.738}, "sites": [["In", "16c", 0, 0, 0], ["Ge", "16d", 0.5, 0.5, 0.5], ["O", "8a", 0.125, 0.125, 0.125], ["O", "48f", 0.4214, 0.125, 0.125]], "relaxed_in": "r²SCAN", "starting_structure": "a calculated one from the Materials Project"}, "ground_state": {"method": "r²SCAN", "program": "our DFT code", "energy_above_hull_meV_per_atom": 0, "magnetic_order": "none"}, "notes_on_the_results": {"notes": ["Charges from +2 to −2 were calculated, in a supercell of 88 atoms whose images lie 9.7 Å apart. There, at one mean-value k-point, away from Γ, VASP relaxed 17 defect structures with PBEsol, and then, with r²SCAN, the best at each charge that the defect held. A relaxation stops, often at its first step in the second functional, once it is predicted to gain under 4 meV more in the first or 8 meV in the second, and that gain is counted. One that runs out of steps may have up to 50 meV left. The size correction (after Kumagai and Oba) uses a static permittivity of 19.8.", "The band edges are HSE06's, by our DFT code, 3.1 eV apart. Aligned by the mean electrostatic potential, HSE06's valence-band top lies 0.80 eV below r²SCAN's, and its conduction-band bottom 0.21 eV above r²SCAN's, whose gap is 2.07 eV with the supercell's settings. Unless it is said below, a deep level stays put while those edges move, so its depth changes by that edge's shift.", "The defect's levels aren't settled, since at a charge of −2 a run didn't finish or didn't settle.", "The study goes on without counting those runs of the defect, so none of the numbers below is settled. That leaves no calculated state at a charge of −2, though one there may be stable. It may lie far lower, so any formation energy below may be far too high, and any charge beyond those that were calculated is a guess. As the Fermi level rises through the gap, the defect's charge goes from +1 to 0. (+1/0) lies 0.83 eV above the valence-band top and 2.25 eV below the conduction-band bottom.", "At a charge of 0, with six unpaired electrons and 97% of the atoms' spin on one Eu, it has 8 O at 2.29 to 2.43 Å, where In had 8 O at 2.11 to 2.40 Å. At a charge of +1, with five unpaired electrons and 84% of the atoms' spin on one Eu, it has 8 O at 2.24 to 2.42 Å, where In had 8 O at 2.11 to 2.40 Å.", "Formation energy, not settled: −0.03 eV with the Fermi level in mid-gap (−0.86 eV at the valence-band top and −0.03 eV at the conduction-band bottom), under the conditions of growth that favour the defect most, with chemical potentials, counted from the elements at 0 K, of −5.17 eV for Eu and −1.46 eV for In, in equilibrium with solid Eu₂Ge₂O₇ (structure by analogy). Where the energy is below zero, the defect would form until it had moved the Fermi level.", "At a charge of +1 the defect can capture an electron from the conduction-band bottom, which frees 2.25 eV. Its luminescence isn't settled, since its levels aren't, so these numbers are only for information. The atoms then move, by 0.7 amu^½ Å in mass-weighted distance, and give 0.42 eV to phonons, so the emission peaks at 1.83 eV. Of that relaxation, 0.31 eV is the correction for the cell's size, mostly for the ions' polarisation beyond it. The motion and its forces are only those within the cell. By the forces that set off that motion, the phonons' mean energy is 70 meV, and so the Huang–Rhys factor is 6.0. That makes the band 0.40 eV wide at half its height in the cold, and 0.43 eV at 300 K. The two states' parabolas cross 2.0 eV up, which is the classical barrier to capture without light. Any error in HSE06's gap passes into these energies."]}, "run_times": {"this_property": ["Our DFT code, r²SCAN single point (22 atoms, 4×4×4 k-mesh): 5 s on 4 vCPUs (AMD EPYC 9R45).", "Our DFT code, HSE06 single point with band energies (22 atoms, 4×4×4 k-mesh, bands at 1 k-point): 37 s on 16 vCPUs (AMD EPYC).", "Our DFT code, r²SCAN single point with band energies (22 atoms, 5×5×5 k-mesh, bands at 4 k-points): 7 s on 4 vCPUs (AMD EPYC 9R45).", "Our DFT code, r²SCAN DFPT Γ-point phonons, permittivity and Born charges with their ground state (22 atoms, 4×4×4 k-mesh, further k-points of its own for the field's response): 2.2 min on 4 vCPUs (Intel Xeon).", "pydefect, finite-size charge corrections, 17 runs: 2 to 3 s each on 4 vCPUs (AMD EPYC), summing to 42 s.", "Its runs, timed or not, include those on the perfect crystal, and any on an element, but not those behind its hull of competing phases."]}}